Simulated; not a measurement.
{"formula": "Zn4Se3S", "space_group": "R3m", "property": "Pockels effect", "method": {"name": "r²SCAN perturbation theory for χ⁽²⁾, the Raman tensors, the Born charges and the vibrations at Γ, in a clamped cell at 0 K and at low optical frequency", "program": "The DFT code, with our own scripts for combining those by Veithen, Gonze and Ghosez's formula", "known_error": "In our tests on ten bulk crystals with gaps over 1.5 eV in r²SCAN, a main entry was typically 16% from the measured one and 0.6 to 1.3 times it, but three or four times off against films of AlN and GaN, and other entries were rougher."}, "notes": ["r is in Voigt's notation, with x along a and z along c. Symmetry gives the entries that aren't listed, and all change sign in the inverted crystal.", "Each largest value is over all polarisations of the light and directions of the field. The field's sense, which isn't given, is the one that makes r positive, and its parts' signs follow that.", "A field E changes the refractive index n by −n³rE/2.", "The remaining notes are on the crystal's structure and ground state.", "The gap in r²SCAN is typically 20 to 30% too narrow, by our tests."], "values": {"largest_r_pm_per_V": 2.65, "largest_n3r_pm_per_V": 40.4, "largest_n3r_over_the_permittivity_along_the_field_pm_per_V": 4.38, "of_the_largest_r": {"light_polarised": "along c", "field": "along c", "electrons_part_pm_per_V": 2.38, "ions_part_pm_per_V": 0.27, "clamped_permittivity_along_the_field": 9.23, "vibrations_that_give_most": [{"frequency_cm-1": 209, "part_pm_per_V": 0.13, "kinetic_energy": "52% on Se and 47% on Zn"}, {"frequency_cm-1": 315, "part_pm_per_V": 0.08, "kinetic_energy": "78% on S and 20% on Zn"}, {"frequency_cm-1": 225, "part_pm_per_V": 0.07, "kinetic_energy": "56% on Se and 42% on Zn"}]}, "r_pm_per_V": {"r33": -2.65, "r22": -1.86, "r51": 1.28, "r13": 1.26}, "electrons_parts_pm_per_V": {"r33": -2.38, "r22": -1.61, "r51": 1.1, "r13": 1.1}, "ions_parts_pm_per_V": {"r33": -0.27, "r22": -0.25, "r51": 0.17, "r13": 0.16}, "refractive_indices_for_light_polarised": {"across c": 2.484, "along c": 2.48}}, "structure": {"cell": {"a": 3.957, "c": 38.791}, "sites": [["Zn", "3a", 0, 0, 0], ["Zn", "3a", 0, 0, 0.2482], ["Zn", "3a", 0, 0, 0.4966], ["Zn", "3a", 0, 0, 0.7448], ["Se", "3a", 0, 0, 0.3114], ["Se", "3a", 0, 0, 0.5598], ["Se", "3a", 0, 0, 0.8081], ["S", "3a", 0, 0, 0.0602]], "relaxed_in": "r²SCAN", "starting_structure": "a calculated one from the Alexandria database"}, "ground_state": {"method": "r²SCAN", "program": "dft", "energy_above_hull_meV_per_atom": 9, "magnetic_order": "none"}, "notes_on_the_results": {"notes": ["The electrons' response keeps r²SCAN's own gap, which is about 1.9 eV on its k-mesh, though a mesh can miss the band edges. The cell is clamped, as above its acoustic resonances, so the part that a piezoelectric strain adds is left out.", "The product n³r is largest for about the same light and field as r.", "The ratio of n³r to the clamped permittivity along the field is largest for about the same light and field as r."]}, "run_times": {"this_property": ["r²SCAN DFPT Raman tensors and χ⁽²⁾ with their ground state (8 atoms, 64 k-points, 432-point k-mesh for the density and further k-points of its own for the field's response): 4.7 min on 16 vCPUs (AMD EPYC).", "r²SCAN DFPT Γ-point phonons, permittivity and Born charges with their ground state (8 atoms, 100 k-points, further k-points of its own for the field's response): 3.2 min on 4 vCPUs (AMD EPYC 7R32).", "Together these used 88 vCPU-minutes."]}}